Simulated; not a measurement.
{"formula": "CaAuZn2Ga", "space_group": "Imm2", "property": "Mössbauer parameters", "of": {"nucleus": "197Au"}, "method": {"name": "r²SCAN", "program": "dft", "known_error": "Those of linear gold(I) were 11 to 38% too small, and those of square-planar gold(III) up to 1.9 mm/s off, most of all where the measured one is near zero."}, "notes": ["Spin–orbit coupling is left out, which can move the gradients at and beside Au. In our tests it moved some heavy elements' by next to nothing, and Bi's in Bi₂Se₃ by over half.", "The line was fitted to shifts from −1.47 to +2.45 mm/s, so one outside that range may be further off."], "structure": {"cell": {"a": 4.164, "b": 4.165, "c": 11.176}, "sites": [["Ca", "2a", 0, 0, 0], ["Au", "2a", 0, 0, 0.3901], ["Zn", "2a", 0, 0, 0.6169], ["Zn", "2b", 0, 0.5, 0.2459], ["Ga", "2b", 0, 0.5, 0.7474]], "relaxed_in": "r²SCAN", "starting_structure": "a calculated one from the Alexandria database"}, "values": {"sites": {"Au": {"isomer_shift_mm_per_s": null, "quadrupole_splitting_mm_per_s": -1.21, "Vzz_1e21_V_per_m2": -10.5, "asymmetry": 0.71, "Vzz_axis": "along c (towards a neighbouring Zn)"}}}, "ground_state": {"method": "r²SCAN", "program": "dft", "energy_above_hull_meV_per_atom": 49, "magnetic_order": "none"}, "notes_on_the_results": {"notes": ["The parameters are for atoms at rest. Velocities are for the γ ray of 77.3 keV. The splitting has the sign of eQVzz, for the ground level's tabulated quadrupole moment Q of +547 mb (Stone, IAEA, INDC(NDS)-0833, 2021).", "At Au the isomer shift comes out as +5.14 mm/s.", "By Löwdin's projections in the DFT code, Au's d orbitals hold 9.68 electrons, and dxy + dx²−y² − (dxz + dyz)/2 − dz² is 0.00, with z along the axis of Vzz. These counts move charge from anions to cations, so they compare only between sites with like neighbours, and to about 0.03 electron. A positive imbalance makes Vzz more positive, but uneven p orbitals, which aren't counted, often outweigh it.", "The isomer shift is against a source in Pt, from the density at the nucleus by a straight line that is fitted to the measured shifts of 12 sites. It misses those by nearly a fifth of their range, so the shift isn't given as a value."]}, "run_times": {"this_property": ["r²SCAN single point with electric field gradients (5 atoms, 4,000 k-points): 2.1 min on 4 vCPUs (Intel Xeon).", "r²SCAN single point with electric field gradients on a coarser k-mesh as a check (5 atoms, 1,944 k-points): 48 s on 4 vCPUs (Intel Xeon).", "r²SCAN single point (5 atoms, 864 k-points): 24 s on 4 vCPUs (AMD EPYC).", "Together these used 13 vCPU-minutes."]}}